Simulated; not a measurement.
{"formula": "Rb5OBrCl2", "space_group": "Immm", "property": "spin–orbit splittings at the band edges", "method": {"name": "r²SCAN with spin–orbit coupling", "program": "dft", "known_error": "In our tests on 11 semiconductors with no atom heavier than tellurium, r²SCAN's split-off energies were typically 5% under the measured ones (in Carrier and Wei, arXiv:cond-mat/0403409), while its gaps are usually too narrow, and its spin splittings have had only one test against measurement (Sakano et al., arXiv:1205.3005)."}, "notes": ["The bands, and so the gap, were made self-consistent with spin–orbit coupling, with no atom moved.", "The crystal has an inversion, which with time reversal keeps every level twofold, so no band's spins are split."], "caution": "The crystal's structure or ground state is in some doubt; see the notes after the results.", "structure": {"cell": {"a": 5.249, "b": 7.498, "c": 15.748}, "sites": [["Rb", "2a", 0, 0, 0], ["Rb", "8l", 0, 0.2571, 0.375], ["O", "2b", 0, 0.5, 0.5], ["Br", "2d", 0.5, 0, 0.5], ["Cl", "4i", 0, 0, 0.2054]], "relaxed_in": "r²SCAN+rVV10", "starting_structure": "a calculated one from the Alexandria database"}, "values": {"r²SCAN_gap_without_the_coupling_eV": 1.12, "r²SCAN_gap_with_the_coupling_eV": 1.12, "valence_top_at": "Γ", "conduction_bottom_at": "Γ", "valence_spin_splitting_meV": 0, "valence_spin_splitting_coefficient_α_eV_Å": 0, "conduction_spin_splitting_meV": 0, "conduction_spin_splitting_coefficient_α_eV_Å": 0}, "ground_state": {"method": "r²SCAN+rVV10", "program": "dft", "energy_above_hull_meV_per_atom": 32, "magnetic_order": "none"}, "notes_on_the_results": {"notes": ["Without the coupling, neither edge is a threefold level that lies clear of the other bands, so no split-off energy is given.", "The remaining notes are on the crystal's structure and ground state.", "At its size, the gap in r²SCAN+rVV10 is typically 20 to 40% too narrow, by our tests, and can be under half the real one."]}, "run_times": {"this_property": ["r²SCAN single point, 2 runs (9 atoms): 5 s (36 k-points) and 18 s (135 k-points) on 4 vCPUs (Intel Xeon).", "r²SCAN single point with band energies, 2 runs (9 atoms, 36 k-points): 11 s (bands at 9 k-points) and 12 s (bands at 60 k-points) on 4 vCPUs (Intel Xeon).", "r²SCAN+SOC single point with band energies (9 atoms, 36 k-points, with a search for the band edges over many further k-points): 11 s on 16 vCPUs (Intel Xeon).", "Together these used 6.0 vCPU-minutes."]}}